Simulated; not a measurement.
{"material": "amorphous SiO₂/largely crystalline HfO₂ with an oxide layer of 75% Dy and 25% Nb", "family": "dipole layers between amorphous silica and largely crystalline hafnia", "design": {"dopant": "Dy", "codopant": "Nb", "share": 25}, "added_cations_1e14_per_cm2": {"Dy": 5.44, "Nb": 1.81}, "method": "Learned potentials made this structure. NEP89 quenched the two films, and PET-MAD relaxed them, and then, with every mass set to 25 u, melted the middle of the stack at 5000 K, held it at 3200 K for 4.5 ps, cooled it to 1400 K in 9 ps and then to 100 K, and relaxed it. r²SCAN in our DFT code at 500 eV (PAW, Γ point, dipole correction) then relaxed it for up to 12 steps, towards 0.12 eV/Å. Atoms tagged 0 stayed where the potentials put them, and those tagged 2 moved as one body. The undoped stacks' and crystalline oxides' values were calculated beforehand in our DFT code, with the same PAW files. A threshold shift is the vacuum step of a blank, which is the same stack with a layer of HfO₂, less this stack's. The learned potential is poor for open 4f shells, so it melted Y in place of Dy, and only the DFT relaxation tells the two apart. There Dy is trivalent, with its 4f electrons held in the core, so their levels are left out of the gap.", "check_against_measurements": "This method missed its check: for six elements, differences between mean shifts were 0.32 V off, where 0.25 was allowed and predicting no change gives 0.44. That supports a large change's direction, and not its size. The other quantities are unchecked. Measured with Dy alone, in other stacks: about −0.25 V from a 1 nm cap, of which an unknown share reached the interface (Van Elshocht et al., Journal of Vacuum Science and Technology B 27, 209, 2009). No measured shift was compared for Nb.", "limits": "There is no silicon channel, gate metal or fixed charge, and the layer was put at the interface by hand. The potentials have no explicit long-range electrostatics. PET-MAD's energies favour large dipoles more than r²SCAN's do, so it probably exaggerates differences between layers. The slab's free faces can set its gap. The melt's height is fixed by an assumed volume for each oxide, which the added thickness mostly repeats.", "note": "This is one small glass. Its step scatters from glass to glass by 0.6 to 1.2 V, depending on the layer, so only the mean of many is a prediction. A state's shares are as our DFT code divides it among the atoms, and another division would give other shares.", "caution": "Some of these results are doubtful; see the notes after them.", "zero_of_the_shifts": "The blank only adds HfO₂ to HfO₂, which should shift nothing, yet its vacuum step lies 0.26 ± 0.05 V from that of the stack with no layer, for an unknown cause. So the zero of these shifts is unsure by about that much, and those from the blank were mostly more negative than the measured ones.", "threshold_shift_of_all_cells_V": {"mean": -0.32, "standard_error": 0.066, "cells": 128, "mean_from_the_stack_with_no_layer": -0.056}, "r2SCAN": {"vacuum_step_hafnia_less_silica_eV": -1.449, "slab_gap_eV": 3.917, "highest_filled_state_shares": {"O": 0.95, "Si": 0.03, "Hf": 0.0, "Dy": 0.01, "Nb": 0.0}, "lowest_empty_state_shares": {"O": 0.4, "Si": 0.0, "Hf": 0.56, "Dy": 0.0, "Nb": 0.03}, "threshold_shift_V": -0.446, "largest_force_left_eV_per_angstrom": 0.094, "dopants": {"Dy": {"effective_coordination_number": 5.0, "oxygen_bond_angstrom": 2.27, "share_of_its_oxygens_on_Si": 0.56, "share_of_its_oxygens_on_Hf": 0.41}, "Nb": {"effective_coordination_number": 4.46, "oxygen_bond_angstrom": 1.915, "share_of_its_oxygens_on_Si": 0.0, "share_of_its_oxygens_on_Hf": 0.6}}, "Si_O_Si_bridges": 41, "oxygens_on_one_Si": 14, "O_O_bonds": 0}, "structure_from_the_learned_potentials": {"cell_angstrom": [10.5, 10.5, 29.0], "elements": "O O O O Si Si O Si Si Si Si O O Si O O O O Si O O O Si O O O Si Si O Si Si Si Si O O O O Si O O O Si O Si O O O O Si O O O O O O Si Si O Si O O O O O Si O O O O Si O O Hf O O O O O O O O O O O O O O Hf O Hf O Hf O O Hf O O O O O Hf Hf O Hf O O O O O Hf O Hf Hf Hf O Hf O Hf O Hf O O O O O O Hf Hf Hf O Hf O O O Hf Hf Hf O O O O Hf Hf O O O Dy O O Dy O O Dy O O Nb O Dy O O Dy Dy O O Nb O", "tags": "1110011010111111010010010010010001010111011110111000001101001110101001011121111211222112221122121211212122222221122212121212111222121121211211121111111111111111111111", "positions_angstrom": [[1.417, 2.872, 9.887], [9.387, 5.009, 12.314], [2.227, 2.646, 14.607], [1.158, 9.436, 7.202], [10.282, 9.322, 8.008], [4.915, 2.701, 12.179], [4.204, 4.317, 18.696], [3.871, 9.848, 6.516], [0.223, 2.728, 17.322], [7.702, 5.45, 6.467], [3.822, 0.217, 9.378], [6.755, 5.949, 10.756], [1.382, 5.204, 11.137], [1.311, 1.548, 13.879], [3.723, 9.106, 12.515], [7.932, 2.516, 12.726], [6.388, 6.367, 6.268], [1.136, 1.77, 12.265], [8.786, 3.986, 8.86], [4.925, 8.612, 6.346], [10.197, 4.707, 9.152], [4.45, 1.598, 8.837], [5.206, 7.167, 7.029], [10.264, 7.294, 11.384], [5.641, 7.363, 8.594], [8.546, 9.056, 5.428], [4.87, 8.0, 12.289], [4.771, 2.083, 7.324], [7.656, 3.997, 5.733], [1.185, 4.462, 9.687], [1.164, 9.407, 5.59], [3.706, 4.853, 7.924], [9.131, 0.048, 5.831], [4.751, 5.016, 9.184], [3.899, 6.18, 6.988], [8.338, 3.204, 10.185], [9.299, 10.493, 7.46], [7.468, 2.319, 11.205], [4.977, 10.002, 10.223], [5.091, 3.897, 13.248], [9.624, 7.906, 7.547], [10.407, 8.922, 11.298], [4.488, 7.071, 10.984], [5.871, 10.457, 11.478], [1.236, 9.114, 12.285], [0.422, 7.996, 5.182], [2.616, 0.62, 10.377], [3.086, 9.64, 20.176], [5.495, 6.329, 9.862], [3.931, 3.467, 7.092], [6.352, 2.299, 7.192], [4.395, 0.877, 6.281], [0.125, 0.099, 5.124], [2.744, 9.601, 5.331], [6.182, 9.022, 12.208], [2.129, 2.011, 11.037], [9.46, 7.758, 5.912], [7.668, 6.578, 14.206], [7.792, 2.586, 6.538], [8.871, 6.288, 5.691], [6.01, 3.059, 11.034], [7.216, 0.719, 10.95], [9.287, 9.775, 12.024], [8.246, 1.367, 5.549], [2.379, 9.228, 13.403], [8.867, 2.793, 7.749], [3.376, 2.931, 11.638], [2.251, 5.004, 8.623], [7.91, 5.144, 8.073], [0.171, 5.903, 12.109], [3.472, 9.816, 8.104], [0.028, 9.299, 9.651], [0.247, 8.981, 17.535], [8.03, 9.184, 15.087], [1.417, 9.479, 23.873], [8.092, 5.965, 20.284], [1.877, 10.098, 17.219], [2.116, 4.936, 17.446], [8.639, 5.494, 16.448], [6.659, 5.981, 23.876], [1.548, 7.955, 18.816], [8.552, 2.434, 20.282], [1.731, 7.728, 22.056], [9.474, 9.484, 23.823], [9.471, 5.988, 23.831], [2.421, 2.465, 20.135], [7.371, 4.1, 18.57], [5.512, 0.731, 23.444], [4.261, 4.238, 21.863], [8.103, 5.984, 22.354], [5.572, 8.998, 19.498], [3.89, 7.743, 19.439], [4.261, 0.731, 21.858], [6.987, 4.233, 22.06], [4.334, 7.715, 15.631], [6.986, 0.732, 22.06], [2.892, 6.082, 20.262], [4.217, 5.991, 23.821], [0.247, 3.672, 18.677], [7.351, 1.344, 15.588], [5.515, 4.232, 23.448], [5.275, 0.585, 19.747], [6.985, 7.733, 22.062], [5.82, 4.356, 19.861], [1.734, 0.731, 22.056], [9.514, 0.732, 21.87], [9.473, 2.482, 23.825], [6.66, 9.483, 23.876], [1.732, 4.235, 22.05], [2.849, 9.48, 22.34], [4.218, 9.484, 23.813], [8.82, 0.583, 19.303], [2.111, 0.637, 19.09], [0.269, 0.73, 23.451], [9.513, 4.235, 21.871], [5.511, 7.732, 23.448], [8.064, 9.435, 20.264], [0.269, 4.231, 23.452], [7.117, 7.907, 17.273], [0.267, 7.73, 23.454], [0.248, 10.381, 19.34], [1.416, 5.977, 23.874], [3.031, 5.546, 15.217], [1.416, 2.484, 23.867], [3.81, 7.41, 17.496], [10.243, 7.601, 16.035], [7.046, 10.141, 16.56], [2.852, 5.982, 22.343], [8.101, 9.483, 22.352], [4.219, 2.483, 23.812], [2.132, 4.381, 19.386], [6.66, 2.482, 23.872], [5.104, 9.563, 15.905], [4.541, 3.058, 16.228], [8.104, 2.482, 22.35], [7.239, 7.739, 19.323], [2.85, 2.484, 22.338], [5.674, 2.453, 20.263], [5.61, 6.467, 19.636], [9.514, 7.729, 21.87], [9.42, 7.697, 18.802], [0.267, 7.385, 20.15], [9.136, 4.266, 19.747], [4.261, 7.731, 21.86], [2.601, 8.248, 14.682], [2.35, 0.225, 14.09], [8.591, 0.44, 13.689], [5.132, 1.087, 12.46], [10.404, 1.133, 14.494], [3.225, 5.176, 13.13], [4.824, 6.952, 13.535], [10.292, 3.587, 16.039], [7.936, 3.27, 16.541], [5.427, 5.841, 16.157], [9.317, 1.981, 17.696], [4.059, 4.734, 16.718], [8.968, 9.968, 17.51], [7.312, 5.061, 12.598], [1.067, 5.923, 13.484], [0.377, 5.484, 20.1], [3.31, 1.113, 16.102], [0.781, 5.557, 15.695], [4.016, 0.899, 18.294], [1.664, 2.039, 17.443], [8.277, 7.204, 15.798], [6.875, 0.65, 18.462]]}, "structure_after_r2SCAN": {"cell_angstrom": [10.5, 10.5, 29.0], "elements": "O O O O Si Si O Si Si Si Si O O Si O O O O Si O O O Si O O O Si Si O Si Si Si Si O O O O Si O O O Si O Si O O O O Si O O O O O O Si Si O Si O O O O O Si O O O O Si O O Hf O O O O O O O O O O O O O O Hf O Hf O Hf O O Hf O O O O O Hf Hf O Hf O O O O O Hf O Hf Hf Hf O Hf O Hf O Hf O O O O O O Hf Hf Hf O Hf O O O Hf Hf Hf O O O O Hf Hf O O O Dy O O Dy O O Dy O O Nb O Dy O O Dy Dy O O Nb O", "tags": "1110011010111111010010010010010001010111011110111000001101001110101001011121111211222112221122121211212122222221122212121212111222121121211211121111111111111111111111", "positions_angstrom": [[1.405, 2.801, 9.731], [9.351, 4.946, 12.241], [2.063, 2.617, 14.4], [1.158, 9.436, 7.202], [10.282, 9.322, 8.008], [4.825, 2.668, 12.082], [3.945, 4.216, 18.446], [3.871, 9.848, 6.516], [-0.008, 2.694, 17.0], [7.702, 5.45, 6.467], [3.834, 0.21, 9.364], [6.766, 5.926, 10.695], [1.365, 5.081, 11.107], [1.159, 1.504, 13.696], [3.63, 9.058, 12.382], [7.8, 2.614, 12.693], [6.388, 6.367, 6.268], [0.968, 1.722, 12.081], [8.786, 3.986, 8.86], [4.925, 8.612, 6.346], [10.193, 4.693, 9.138], [4.45, 1.598, 8.837], [5.206, 7.167, 7.029], [10.227, 7.186, 11.158], [5.641, 7.363, 8.594], [8.546, 9.056, 5.428], [4.801, 7.971, 12.23], [4.771, 2.083, 7.324], [7.656, 3.997, 5.733], [1.181, 4.398, 9.63], [1.164, 9.407, 5.59], [3.706, 4.853, 7.924], [9.131, 0.048, 5.831], [4.763, 4.992, 9.165], [3.899, 6.18, 6.988], [8.288, 3.194, 10.165], [9.299, 10.493, 7.46], [7.391, 2.325, 11.172], [5.016, 10.006, 10.18], [5.016, 3.916, 13.08], [9.624, 7.906, 7.547], [10.322, 8.818, 11.205], [4.461, 7.011, 10.939], [5.827, 10.434, 11.49], [1.143, 9.01, 12.168], [0.422, 7.996, 5.182], [2.604, 0.557, 10.345], [2.787, 9.567, 19.883], [5.496, 6.306, 9.83], [3.931, 3.467, 7.092], [6.352, 2.299, 7.192], [4.395, 0.877, 6.281], [0.125, 0.099, 5.124], [2.744, 9.601, 5.331], [6.105, 8.995, 12.211], [2.052, 1.951, 10.93], [9.46, 7.758, 5.912], [7.544, 6.522, 14.06], [7.792, 2.586, 6.538], [8.871, 6.288, 5.691], [5.905, 2.948, 10.896], [7.227, 0.688, 11.078], [9.166, 9.576, 11.963], [8.246, 1.367, 5.549], [2.28, 9.18, 13.267], [8.867, 2.793, 7.749], [3.282, 2.872, 11.553], [2.251, 5.004, 8.623], [7.91, 5.144, 8.073], [0.112, 5.853, 11.984], [3.472, 9.816, 8.104], [0.006, 9.32, 9.625], [0.051, 8.984, 17.227], [7.839, 9.149, 14.853], [1.137, 9.427, 23.55], [7.829, 5.911, 19.964], [1.682, 10.079, 16.954], [1.909, 4.896, 17.171], [8.496, 5.512, 16.341], [6.379, 5.929, 23.553], [1.271, 7.892, 18.493], [8.319, 2.393, 19.964], [1.451, 7.677, 21.733], [9.194, 9.432, 23.5], [9.191, 5.936, 23.508], [2.15, 2.422, 19.848], [7.094, 4.021, 18.258], [5.232, 0.68, 23.122], [3.982, 4.187, 21.54], [7.824, 5.933, 22.031], [5.318, 8.953, 19.25], [3.636, 7.693, 19.198], [3.981, 0.68, 21.535], [6.707, 4.182, 21.737], [4.221, 7.69, 15.478], [6.706, 0.681, 21.737], [2.622, 6.032, 19.952], [3.937, 5.939, 23.498], [0.003, 3.634, 18.362], [7.146, 1.316, 15.307], [5.235, 4.181, 23.125], [5.07, 0.548, 19.477], [6.705, 7.681, 21.74], [5.563, 4.292, 19.574], [1.454, 0.68, 21.733], [9.234, 0.681, 21.547], [9.193, 2.431, 23.502], [6.38, 9.431, 23.553], [1.452, 4.183, 21.728], [2.569, 9.429, 22.017], [3.938, 9.432, 23.49], [8.593, 0.548, 19.0], [1.868, 0.606, 18.82], [-0.011, 0.679, 23.128], [9.233, 4.183, 21.548], [5.231, 7.68, 23.126], [7.817, 9.397, 19.949], [-0.01, 4.18, 23.129], [6.8, 7.895, 16.985], [-0.013, 7.678, 23.131], [0.01, 10.323, 19.044], [1.136, 5.926, 23.551], [2.887, 5.486, 14.99], [1.136, 2.433, 23.544], [3.592, 7.338, 17.271], [10.081, 7.597, 15.753], [6.829, 10.14, 16.286], [2.572, 5.931, 22.02], [7.822, 9.431, 22.029], [3.939, 2.432, 23.489], [1.869, 4.333, 19.087], [6.38, 2.431, 23.549], [4.872, 9.6, 15.694], [4.393, 2.971, 15.997], [7.824, 2.431, 22.028], [6.965, 7.693, 19.032], [2.571, 2.432, 22.015], [5.482, 2.398, 20.035], [5.357, 6.412, 19.364], [9.234, 7.678, 21.547], [9.129, 7.66, 18.457], [-0.035, 7.349, 19.811], [8.879, 4.224, 19.409], [3.981, 7.679, 21.537], [2.487, 8.224, 14.556], [2.225, 0.199, 13.881], [8.443, 0.377, 13.506], [5.049, 1.065, 12.431], [10.268, 1.039, 14.317], [3.128, 5.179, 12.919], [4.721, 6.926, 13.465], [10.07, 3.582, 15.729], [7.706, 3.271, 16.232], [5.267, 5.744, 16.008], [9.076, 1.958, 17.373], [3.873, 4.646, 16.469], [8.747, 9.944, 17.21], [7.265, 5.005, 12.522], [1.002, 6.0, 13.335], [0.106, 5.452, 19.79], [3.164, 1.052, 15.878], [0.613, 5.554, 15.474], [3.785, 0.872, 18.069], [1.428, 2.002, 17.163], [8.12, 7.199, 15.634], [6.645, 0.609, 18.181]]}, "notes_on_the_results": {"known_limit": "Where our DFT code holds a lanthanide's 4f shell in the core, it uses pslibrary's PAW files with an added f projector. That projector was set by agreement with VASP, so a repeat in VASP isn't wholly independent. "}, "run_times": ["melt and quench of 2 cells with the learned potential PET-MAD, 64 runs (166 atoms): 2,020 to 5,031 s each on 4 vCPUs (AMD EPYC, Intel Xeon).", "r²SCAN relaxation in our DFT code, 128 runs (166 atoms): 117 to 952 s each on 16 vCPUs (AMD EPYC, Intel Xeon).", "HSE06 single point in our DFT code, 4 runs (166 atoms): 514 to 1,185 s each on 16 vCPUs (AMD EPYC, Intel Xeon)."]}